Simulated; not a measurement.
{"step": "CH3C(CH2)CHC(CH2)(CH3)O* → CH3C(CH)CH2* + CH3C(CH2)O*", "face": "Ru(10-15)", "about": "Part of a network of reactions for the thermal atomic layer deposition of Ru on itself. The slab was cut from the crystal at rev-vdW-DF2's lattice (a = 2.711, c = 4.276 Å), and is 7.2 Å thick, with its lowest 50% of atoms held. It has narrow (0001) terraces, between steps of both close-packed sorts. In rev-vdW-DF2's tests of this slab with Cl, CO and an adatom, a finer k-mesh than the energies' moved an energy of adsorption by up to 0.01 eV (0.6%), a wider cell (where the site was the same) by 0.01 eV (0.6%), and more held layers by 0.13 eV (7.0%), where the percentages are of those energies' mean size.", "method": "Plane-wave PAW DFT in our DFT code. rev-vdW-DF2 made the structures and vibrations, from starts that learned potentials proposed, and r²SCAN+rVV10, optB88-vdW and RPBE are single points on those structures. optB88-vdW is close kin to rev-vdW-DF2, so their agreement shows little, and RPBE has no dispersion, so it binds large fragments too weakly. A star marks what is adsorbed. Each fragment is alone in its cell on a clean face, where a film that grows is crowded and rough. Energies are electronic, with no zero-point energy unless they say so. The slab is Ru80, with its lowest 40 atoms held, in a cell of 1.35 nm² by 25 Å, with a dipole correction. Its k-mesh is 2×2 shifted for structures and 3×3 for energies, which are extrapolated from a Gaussian smearing of 0.2 eV. Each energy had a search for lower electronic states. rev-vdW-DF2's also tested for a magnet, and the other methods have spin only where it found one. Wavenumbers are with the slab held still, so by the reduced mass the stretch of a bond to one of its atoms is too low, by up to about half where that atom is much the lighter. Reactants and products are each at their lowest found, and apart, from runs that aren't among those timed here. Atoms count as bonded within 1.22 times the sum of their covalent radii plus 0.1 Å, and hollows of different stacking aren't told apart.", "search": "The learned potential PET-MAD began 18 scans and 40 guesses with the bonds half made, and refined the lowest, which it also tried at 24 other places. Another learned potential climbed from 32 copies of the lowest tops. DFT tried 2 of the lowest paths, and a lower one may exist. Moves between sites and conformers are taken to be faster than the step. One calculator jumped between all these structures, which is the likely cause of any warning on its trajectory's energy.", "known_errors": ["Against 15 barriers of small molecules on Ru, Rh, Ir and NiAl, derived from measurements (three are those of functionals that match molecular beams, one of them RPBE), the mean absolute error was 0.41 eV (46% of the mean size) in rev-vdW-DF2, 0.50 (55%) in r²SCAN+rVV10, 0.35 (39%) in optB88-vdW and 0.16 (18%) in RPBE. On average rev-vdW-DF2 put the 7 from the gas 0.56 eV (77%) too low, the 5 splittings on the surface 0.29 eV (31%) too low and the 3 recombinations 0.28 eV (22%) too high. In rev-vdW-DF2, 29 differences between them of over 0.2 eV (0.87 on average) were 58% off, and 86% had the right sign. So rev-vdW-DF2 missed our pass mark (0.2 eV and 25%, with differences under 50% off and 85% right in sign). RPBE met it. Trends between faces are barely tested. No measured case had a halogen, a precursor or a large ligand, or was on Mo or a silicide.", "A random 162 steps were searched again on PET-MAD alone, about three times as hard and from another seed. In rev-vdW-DF2 its top was over 0.1 eV lower (about 14% of a typical barrier) in 24, and that much higher in 11. Only 10 of the lower ones were converged saddles that lead to the products, and those were at most 0.5 eV lower.", "As a test of the program alone, VASP made r²SCAN+rVV10 single points on the same structures for 1099 steps of smaller fragments without spin. Its barriers differed from our DFT code's by a mean 0.004 eV (0.6% of their mean size), and by at most 0.03."], "outcome": "The top is a saddle that was converged on DFT's forces, with a negative curvature along its mode. DFT relaxations from its two sides gave the structures before and after it. Those could stop at 0.05 eV/Å, so either may be a shelf and no true minimum.", "top_above_the_reactants_eV": {"rev-vdW-DF2": 0.71, "r²SCAN+rVV10": 0.73, "optB88-vdW": 0.75, "RPBE": 0.75, "range": "0.04 eV, 5% of their mean size (0.04 eV without RPBE)"}, "reaction_energy_eV": {"rev-vdW-DF2": -0.75, "r²SCAN+rVV10": -0.85, "optB88-vdW": -0.65, "RPBE": -0.92, "range": "0.27 eV, 34% of their mean size (0.20 eV without RPBE)", "signs": "agree"}, "rates": {"about": "By transition-state theory, at kT/h over the highest in free energy of the top and the two sides, with no tunnelling, diffusion or count of equivalent paths. Where two fragments meet, a constant is per site, and is to be multiplied by both coverages. The adsorbate's atoms vibrate harmonically on a rigid slab, with imaginary modes and those under 50 cm⁻¹ raised to that, which understates the entropy of what is loosely bound.", "°C": [200, 300, 400], "forward": {"rev-vdW-DF2_zero_point_change_to_the_top_eV": -0.05, "rev-vdW-DF2_prefactor_over_the_top_at_300_°C_per_s": "7.9e+12", "log10_rate_constant_per_s": {"rev-vdW-DF2": [5.8, 7.1, 8.0], "r²SCAN+rVV10": [5.6, 7.0, 7.9], "optB88-vdW": [5.4, 6.8, 7.7], "RPBE": [5.4, 6.8, 7.7], "range": [0.4, 0.3, 0.3], "range_without_RPBE": [0.4, 0.3, 0.3]}}, "backward": {"rev-vdW-DF2_zero_point_change_to_the_top_eV": 0.05, "rev-vdW-DF2_prefactor_over_the_top_at_300_°C_per_s": "5.2e+11", "log10_rate_constant_per_s": {"rev-vdW-DF2": [-4.3, -1.5, 0.4], "r²SCAN+rVV10": [-5.6, -2.6, -0.5], "optB88-vdW": [-3.7, -1.0, 0.8], "RPBE": [-6.6, -3.4, -1.2], "range": [2.9, 2.4, 2.0], "range_without_RPBE": [1.9, 1.6, 1.3]}}}, "in_rev-vdW-DF2": {"apart": {"CH3C(CH2)CHC(CH2)(CH3)O*": "C to 2 Ru; C to 1 Ru (×3); O to 1 Ru", "CH3C(CH2)O*": "C to 1 Ru (×2); O to 1 Ru", "CH3C(CH)CH2*": "C to 3 Ru (×2); C to 1 Ru; H to 1 Ru"}, "along_the_path": {"before": {"eV_against_the_top_on_the_structures_mesh": -0.41, "parting_C9–C11_Å": 1.57, "bonded": "C to 1 Ru (×3); C to 2 Ru; O to 2 Ru"}, "top": {"eV_against_the_top_on_the_structures_mesh": 0.0, "parting_C9–C11_Å": 1.96, "bonded": "C to 1 Ru (×4); C to 3 Ru; O to 2 Ru"}, "after": {"eV_against_the_top_on_the_structures_mesh": -0.63, "parting_C9–C11_Å": 2.68, "bonded": "C to 1 Ru (×4); C to 3 Ru; O to 2 Ru"}}, "at_the_top": {"bonds_to_the_slab_Å": {"C1–Ru(s)": [2.2], "C4–Ru(s)": [2.18], "C9–Ru(s)": [2.16, 2.33, 2.37], "C11–Ru(s)": [2.44], "C12–Ru(s)": [2.17], "O19–Ru(s)": [2.12, 2.17]}, "own_bonds_Å": {"C1–C4": 1.43, "C4–C5": 1.51, "C4–C9": 1.46, "C11–C12": 1.5, "C11–C15": 1.51, "C11–O19": 1.39}, "bader_charge_e": -0.98, "bader_charges_e": {"C1": -0.15, "C4": -0.07, "C5": 0.03, "C9": -0.35, "C11": 0.52, "C12": -0.18, "C15": 0.04, "O19": -1.01}, "work_function_eV": {"clean": 4.87, "with_it": 4.32}, "d_band_centre_of_the_bonded_atoms_when_clean_eV": -1.41, "largest_move_of_a_slab_atom_Å": 0.09, "wavenumbers_cm-1": "378i 71 113 121 165 177 198 218 243 271 288 296 327 358 424 468 501 536 547 558 623 684 772 817 860 888 936 953 960 981 989 1003 1043 1103 1131 1171 1267 1319 1343 1353 1365 1417 1422 1425 1428 1447 2665 2889 2908 2938 2952 2969 3003 3009 3018 3039 3099", "structure_Å": "C1 0.00 0.00 1.98; H2 -0.28 -0.92 2.51; H3 -0.79 0.75 1.91; C4 1.38 0.37 1.95; C5 2.42 -0.44 2.68; H6 2.10 -1.49 2.79; H7 2.57 -0.03 3.69; H8 3.39 -0.43 2.15; C9 1.79 1.56 1.22; H10 2.91 1.66 1.20; C11 1.54 3.37 1.92; C12 2.67 4.12 1.28; H13 3.66 3.71 1.57; H14 2.62 5.17 1.62; C15 1.61 3.08 3.41; H16 2.57 2.60 3.67; H17 1.54 4.04 3.94; H18 0.78 2.44 3.72; O19 0.30 3.88 1.58; Ru(s) 0.77 -0.15 -0.08; Ru(s) 2.75 1.45 -0.90; Ru(s) 0.43 2.61 -0.11; Ru(s) 2.44 4.15 -0.87; Ru(s) 0.11 5.22 -0.12"}}, "run_times": ["a search for a fragment's poses with the learned potential PET-MAD (99 atoms): 652 s on 16 vCPUs (AMD EPYC).", "a search for a step's saddles with the learned potential PET-MAD (99 atoms): 693 s on 16 vCPUs (AMD EPYC).", "rev-vdW-DF2 search for a saddle and its ends in our DFT code, with the learned potential PET-MAD choosing the steps (99 atoms): 1,604 s on 16 vCPUs (Intel Xeon).", "rev-vdW-DF2 relaxation of a slab in our DFT code (80 atoms): 45 s on 16 vCPUs (AMD EPYC).", "rev-vdW-DF2 single point on a slab in our DFT code, with a search for lower electronic states, 3 runs (80 to 99 atoms): 31 to 453 s each on 16 vCPUs (AMD EPYC).", "r²SCAN+rVV10 single point on a slab in our DFT code, with a search for lower electronic states, 2 runs (80 to 99 atoms): 170 to 317 s each on 16 vCPUs (AMD EPYC).", "optB88-vdW single point on a slab in our DFT code, with a search for lower electronic states, 2 runs (80 to 99 atoms): 45 to 393 s each on 16 vCPUs (AMD EPYC, Intel Xeon).", "RPBE single point on a slab in our DFT code, with a search for lower electronic states, 2 runs (80 to 99 atoms): 39 to 66 s each on 16 vCPUs (AMD EPYC).", "searches for saddles and their ends with a learned potential, and not DFT (99 atoms): 21 s on one shared H100.", "rev-vdW-DF2 force constants of an adsorbate by finite differences in our DFT code, 4 runs (99 atoms): 732 to 1,015 s each on 16 vCPUs (AMD EPYC, Intel Xeon)."]}